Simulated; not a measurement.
{"formula": "BaPd2In9", "space_group": "P6/mmm", "property": "Bader charges", "method": {"name": "r²SCAN, with Bader's analysis of the density", "program": "our DFT code", "known_error": "In our tests on over 100 crystals, our DFT code's and VASP's mean charges of an element differed by 0.01 e in the median, and by about 0.3 e at most, in perchlorates, where our DFT code's match a calculation with all the electrons."}, "notes": ["Sites are numbered by element in the order of the structure's list, and are given only where an element's atoms differ by 0.05 e or more.", "A Bader charge is not an oxidation state: in a salt it's usually smaller, and in an alloy it also counts how the atoms share the space.", "Our own script averages the atoms' charges, and gives any maximum of the density on a bond between two like atoms of a non-metal or metalloid to those atoms.", "Electrons between the atoms, as in an electride, count as an atom's unless the density has a maximum there."], "structure": {"cell": {"a": 9.007, "c": 4.378}, "sites": [["Ba", "1a", 0, 0, 0], ["Pd", "2c", "1/3", "2/3", 0], ["In", "3f", 0.5, 0, 0], ["In", "6m", 0.206, 0.412, 0.5]], "relaxed_in": "r²SCAN", "starting_structure": "a calculated one from the Alexandria database"}, "values": {"mean_charges_e": {"Ba": 1.28, "Pd": -0.87, "In": 0.05}, "charges_of_unlike_sites_e": {"In1": 0.23, "In2": -0.04}, "mean_basin_volumes_Å3": {"Ba": 32.3, "Pd": 20.7, "In": 26.0}}, "ground_state": {"method": "r²SCAN", "program": "our DFT code", "energy_above_hull_meV_per_atom": 77, "magnetic_order": "none"}, "run_times": {"this_property": ["Our DFT code, r²SCAN single point with Bader charges (12 atoms, 396 k-points): 84 s on 4 vCPUs (Intel Xeon)."]}}